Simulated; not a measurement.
{"formula": "PbZrO3", "space_group": "Pbam", "property": "point defect", "of": {"defect": "O vacancy", "site": ["O", "4e", 0, 0, 0.2964]}, "method": {"name": "HSE06 supercell at one k-point, with the atoms relaxed from where r²SCAN left them after a search in PBEsol, and corrected for its size, with r²SCAN's changes of energy in a larger supercell of 160 atoms", "program": "VASP 6.6.1, with our DFT code for the band gap and the permittivities, and pydefect 0.10.1 for the correction", "known_error": "Seven anion vacancies' levels were 0.5 eV from measured ones on average; those tests had no larger supercell and no relaxation in the hybrid."}, "notes": ["An element's sites are numbered in the order in which the structure lists them.", "In such a compound of Pb, HSE06's gap may be too wide as well as too narrow, and the levels' depths err with it.", "The remaining notes are on the crystal's structure and ground state.", "The gap in r²SCAN is typically 20 to 30% too narrow, by our tests.", "With spin–orbit coupling a gap in r²SCAN is usually too narrow, so it needn't be nearer the real one than the gap without."], "caution": "Some of these results are doubtful; see the notes after them.", "values": {"host_band_gap_eV": 3.89, "stable_charges": [2, 0, -2], "further_charges_may_be_stable": true, "transition_levels": [{"charges": "+2/0", "above_valence_band_eV": 2.84, "below_conduction_band_eV": 1.05}, {"charges": "0/-2", "above_valence_band_eV": 3.59, "below_conduction_band_eV": 0.29}]}, "structure": {"cell": {"a": 5.917, "b": 11.825, "c": 8.221}, "sites": [["Pb", "4g", 0.2027, 0.1302, 0], ["Pb", "4h", 0.1936, 0.1243, 0.5], ["Zr", "8i", 0.2397, 0.3762, 0.2504], ["O", "4e", 0, 0, 0.2964], ["O", "4f", 0, 0.5, 0.269], ["O", "4g", 0.1987, 0.9031, 0], ["O", "4h", 0.2233, 0.8444, 0.5], ["O", "8i", 0.0328, 0.2383, 0.2205]], "relaxed_in": "r²SCAN", "starting_structure": "a measured one from the Crystallography Open Database"}, "ground_state": {"method": "r²SCAN", "program": "our DFT code", "energy_above_hull_meV_per_atom": 34, "magnetic_order": "none"}, "notes_on_the_results": {"notes": ["Charges from +2 to −4 were calculated, in a supercell of 80 atoms whose images lie 10.1 Å apart. There, at one mean-value k-point, away from Γ, VASP relaxed 40 defect structures with PBEsol, and then, with r²SCAN, the best at each charge that the defect held. A relaxation stops, often at its first step in the second functional, once it is predicted to gain under 4 meV more in the first or 8 meV in the second, and that gain is counted. One that runs out of steps may have up to 50 meV left. The size correction (after Kumagai and Oba) uses a static permittivity of 45 to 153 by axis. Each of three sites of O had its own search through the charges. The numbers here are for the site O1, on which the defect costs least in r²SCAN, to within 0.1 eV, in mid-gap. Of the five sites that O has, only three were calculated.", "VASP then relaxed the perfect cell and seven of the defect's structures in HSE06, on the same lattice. The perfect cell's atoms moved by up to 0.04 Å, which gained 0.04 eV, and the defect's structures were given the same moves beforehand. The valence-band top is the perfect cell's highest level, moved by r²SCAN's step from its k-point to the true top. The gap of 3.89 eV is HSE06's by our DFT code on r²SCAN's structure, plus the 0.03 eV by which relaxing widened it at the cell's k-point. These values leave out spin–orbit coupling, which narrows the ground state's gap by 0.29 eV.", "The study in r²SCAN has these doubts. A charge more negative than −2 would be unusual for this defect, and isn't counted. Whether a charge more negative than −2 is stable isn't known, since that turns on an energy that this method can't give. The hybrid started only from its structures, so a level beside a charge of −4 isn't settled here either.", "With r²SCAN, VASP also relaxed the states that are stable or nearly so in a larger supercell, of 160 atoms whose images lie 14.4 Å apart, and corrected them likewise. That changed their energies by −0.01 eV at +2, −0.02 eV at +1, −0.02 eV at 0, −0.02 eV at −1, 0.00 eV at −2, −0.05 eV at −3 and −0.33 eV at −4. HSE06 wasn't run in that cell, and its energies at those charges are given the same changes. A still larger cell might move a level by up to as much again, either way.", "As the Fermi level rises through the gap, the defect's charge seems to go from +2 to 0, then −2, then −4. (+2/0) lies 2.84 eV above the valence-band top and 1.05 eV below the conduction-band bottom. It takes more than one electron at once (negative U), and there the charge +1 lies 0.16 eV higher. (0/−2) lies 3.59 eV above the valence-band top and 0.29 eV below the conduction-band bottom. It takes more than one electron at once (negative U), and there the charge −1 lies 0.26 eV higher. (−2/−4) isn't settled, and came out 3.62 eV above the valence-band top and 0.26 eV below the conduction-band bottom. It takes more than one electron at once (negative U), and there the charge −3 lies 0.22 eV higher.", "Counting from the valence-band top, the study from r²SCAN's energies, in HSE06's gap of 3.86 eV on r²SCAN's structure, has (+2/0) at 2.77 eV; (0/−2) at 3.52 eV; (−2/−4) at 3.54 eV. Not all of that study's levels are settled.", "At a charge of +2, its 2 nearest Zr (at first 2.16 Å away) move about 0.15 Å outwards, and its 2 nearest Pb (at first 2.50 Å away) move about 0.25 Å outwards. At a charge of 0, its 2 nearest Zr (at first 2.16 Å away) move about 0.15 Å outwards, and its 2 nearest Pb (at first 2.50 Å away) move about 0.3 Å inwards. At a charge of −2, its 2 nearest Zr (at first 2.16 Å away) move about 0.15 Å outwards, and its 2 nearest Pb (at first 2.50 Å away) move by 0.3 to 0.6 Å inwards. At a charge of −4, its 2 nearest Zr (at first 2.16 Å away) move about 0.25 Å inwards, and its 2 nearest Pb (at first 2.50 Å away) move about 0.15 Å inwards.", "The defect's own relaxation in HSE06 gained 0.03 eV at +2, 0.01 eV at +1, 0.01 eV at 0, 0.03 eV at −1, 0.05 eV at −2, 0.05 eV at −3 and 0.05 eV at −4.", "The following capture's numbers are only for information, and aren't settled, since one of its two states isn't counted as stable. At a charge of 0 the defect can capture a hole from the valence-band top, which frees 2.67 eV. The atoms then move, by 7.2 amu^½ Å in mass-weighted distance, and give 0.85 eV to phonons, so the emission peaks at 1.83 eV. Of that relaxation, 0.30 eV is the correction for the cell's size, mostly for the ions' polarisation beyond it. The motion and its forces are only those within the cell. By the forces that set off that motion, the phonons' mean energy is 42 meV, and so the Huang–Rhys factor is 20. That makes the band 0.44 eV wide at half its height in the cold, and 0.54 eV at 300 K. The two states' parabolas cross 0.99 eV up, which is the classical barrier to capture without light. Any error in HSE06's gap passes into these energies. This capture is at the level (+1/0), 2.67 eV above the valence-band top and 1.22 eV below the conduction-band bottom. That isn't among the levels above, since the state at a charge of +1 misses being stable by 0.16 eV where it comes nearest. In that state, with one unpaired electron and 42% of the atoms' spin on two Pb and one Zr, its 2 nearest Zr (at first 2.16 Å away) move about 0.15 Å outwards, and its 2 nearest Pb (at first 2.50 Å away) move by under 0.05 Å on average.", "That near the conduction-band bottom, and at so high a charge, (0/−2) and (−2/−4) may not lie in the gap at all, given the error of the correction for the cell's size. At a charge of −4 the defect has more electrons than its kind usually holds. The extra electrons may be trapped on the host's atoms beside it, and no run shows whether they would be lower if trapped far away.", "The levels on the other sites are only for information, and are from r²SCAN's energies in the first supercell, counted from HSE06's valence-band top. On O3 it costs 0.35 eV more in mid-gap, and has (+2/0) at 2.70 eV; (0/−2) at 3.47 eV. On O2 it costs 0.62 eV more in mid-gap, and has (+2/0) at 2.80 eV; (0/−2) at 3.30 eV.", "The remaining notes are on the crystal's structure and ground state.", "The ground state's band edges weren't searched for again with spin–orbit coupling, so its gap with that may be too wide."]}, "run_times": {"this_property": ["Our DFT code, r²SCAN single point (40 atoms, 16 k-points): 17 s on 4 vCPUs (AMD EPYC).", "Our DFT code, HSE06 single point with band energies (40 atoms, 18 k-points, bands at 5 k-points): 3.3 min on 32 vCPUs (AMD EPYC).", "Our DFT code, r²SCAN single point with band energies (40 atoms, 32 k-points, bands at 4 k-points): 9 s on 16 vCPUs (AMD EPYC).", "Our DFT code, r²SCAN DFPT Γ-point phonons, permittivity and Born charges with their ground state (40 atoms, 16 k-points, further k-points of its own for the field's response): 2.6 min on 16 vCPUs (AMD EPYC).", "Our DFT code, r²SCAN DFPT Γ-point phonons with their ground state (40 atoms, 72 k-points): 5.9 min on 16 vCPUs (AMD EPYC).", "pydefect, finite-size charge corrections, 61 runs: 2 to 5 s each on 4 vCPUs, summing to 2.3 min.", "Its runs, timed or not, include those on the perfect crystal, and the semilocal search for the defect's structures."]}}